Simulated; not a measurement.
{"formula": "V4Ru5Cu", "space_group": "P4/mmm", "property": "magnetic ground state among collinear orders", "method": {"name": "r²SCAN", "program": "dft", "known_error": "On metals of V to Ni other than oxides and halides in our tests, it told rightly whether a magnet has a net moment or is an antiferromagnet in 82 of 96, made strong magnets' net moments 14% too large on average, and gave moments to 13 of 22 that have no magnetic order. Its competing phases and elements may have used any of our builds. Put on one zero, their energies agreed within 0.13 meV per atom in nine of ten, but about one magnetic run in fifty ended in another state."}, "notes": ["The moments are spins alone, and a site's is that within a sphere whose radius is about 0.4 of its atom's shortest bond.", "A label such as V1 counts that element's sites, in the structure's order.", "The polarisation is averaged over about 0.1 eV.", "Moments that are too large can reverse the polarisation's sign, as they do in iron.", "In our tests r²SCAN made most magnetic metals' net moments too large, a few by over half. A weak moment can be several times too large, and even a large one may not be real."], "caution": "Some of these results are doubtful; see the notes after them.", "structure": {"cell": {"a": 3.002, "c": 14.683}, "sites": [["V", "2g", 0, 0, 0.1032], ["V", "2g", 0, 0, 0.312], ["Ru", "1c", 0.5, 0.5, 0], ["Ru", "2h", 0.5, 0.5, 0.2018], ["Ru", "2h", 0.5, 0.5, 0.3975], ["Cu", "1b", 0, 0, 0.5]], "relaxed_in": "r²SCAN", "starting_structure": "a calculated one from the Open Quantum Materials Database"}, "values": {"magnetic_order": "ferromagnetic", "kind_of_order_is_decided_in_this_method": false, "net_moment_μB_per_formula_unit": 1.05, "magnetisation_T": 0.092, "site_moments_μB": {"V1": 0.54, "V2": 0.15, "Ru1": -0.04, "Ru2": -0.12, "Ru3": -0.08}, "spin_polarisation_at_fermi_level_percent": 40, "list_of_orders": [{"order": "parallel spins", "energy_meV_per_magnetic_atom": 0}, {"order": "spins opposed in none of the V1–V1 pairs at 3.00 Å, none at 3.03 Å and all at 11.67 Å", "energy_meV_per_magnetic_atom": 0.1}, {"order": "spins opposed in none of the V1–V1 pairs at 3.00 Å, all at 3.03 Å and none at 11.67 Å", "energy_meV_per_magnetic_atom": 5.2}, {"order": "spins opposed in none of the V1–V1 pairs at 3.00 Å, all at 3.03 Å and all at 11.67 Å", "energy_meV_per_magnetic_atom": 5.3}]}, "ground_state": {"method": "r²SCAN", "program": "dft", "energy_above_hull_meV_per_atom": 33}, "notes_on_the_results": {"notes": ["By their coarse meshes of k-points, the list's energies can be several meV off.", "The magnetic order is undecided, since the lowest states are too close to rank with confidence. One of them has opposed spins and no net moment, and the values are for another.", "No state is clearly lower than this one, of those found from 14 collinear starts. The list's distances and energies, per magnetic atom, are from rougher runs with fewer k-points, on the structure relaxed from parallel spins. With the two compared states relaxed and with the full k-points, the best other state lies 0.1 meV per magnetic atom lower. That is so slight that parallel spins are shown by convention. The list leaves out further states, from +10.2 up. The atoms that count as magnetic here are half of the V."]}}